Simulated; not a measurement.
{"formula": "Li3Dy2TmSe6", "space_group": "C2/m", "property": "Bader charges", "method": {"name": "r²SCAN, with Bader's analysis of the density", "program": "our DFT code", "known_error": "In our tests on ten compounds of lanthanides with 4f in the core, our DFT code's charge on the lanthanide was 0.03 to 0.08 e higher than VASP's, and no other element's differed by more."}, "notes": ["A Bader charge is not an oxidation state: in a salt it's usually smaller, and in an alloy it also counts how the atoms share the space.", "Our own script averages the atoms' charges, and gives any maximum of the density on a bond between two like atoms of a non-metal or metalloid to those atoms.", "The remaining notes are on the crystal's structure and ground state.", "Dy and Tm are calculated as trivalent, with their 4f electrons held in the core, so those moments and levels are left out. Their PAW files are pslibrary's, regenerated with an added f projector that was set by agreement with VASP.", "Tm's empty 4f level may really lie below the conduction band, and narrow the gap.", "The gap in r²SCAN is typically 20 to 30% too narrow, by our tests."], "structure": {"cell": {"a": 6.992, "b": 12.112, "c": 6.887, "beta": 109.78}, "sites": [["Li", "2a", 0, 0, 0], ["Li", "4g", 0, 0.3341, 0], ["Dy", "4h", 0, 0.1667, 0.5], ["Tm", "2d", 0, 0.5, 0.5], ["Se", "4i", 0.2533, 0, 0.7499], ["Se", "8j", 0.2485, 0.335, 0.7505]], "relaxed_in": "r²SCAN", "starting_structure": "a calculated one from the Alexandria database"}, "values": {"mean_charges_e": {"Li": 0.91, "Dy": 1.88, "Tm": 1.91, "Se": -1.4}, "mean_basin_volumes_Å3": {"Li": 4.1, "Dy": 16.1, "Tm": 14.9, "Se": 35.8}}, "ground_state": {"method": "r²SCAN", "program": "our DFT code", "energy_above_hull_meV_per_atom": 0, "magnetic_order_without_4f_moments": "none"}, "run_times": {"this_property": ["Our DFT code, r²SCAN single point with Bader charges (12 atoms, 135 k-points): 15 s on 4 vCPUs (AMD EPYC)."]}}